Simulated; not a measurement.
{"formula": "PtAu4", "space_group": "Cmmm", "property": "Mössbauer parameters", "of": {"nucleus": "197Au"}, "method": {"name": "r²SCAN", "program": "dft", "known_error": "Those of linear gold(I) were 11 to 38% too small, and those of square-planar gold(III) up to 1.9 mm/s off, most of all where the measured one is near zero."}, "notes": ["Spin–orbit coupling is left out, which can move the gradients at and beside Pt and Au. In our tests it moved some heavy elements' by next to nothing, and Bi's in Bi₂Se₃ by over half.", "The remaining notes are on the crystal's structure and ground state.", "Another structure of this formula, one from Alexandria in space group I4/m, lies 43 meV per atom below the crystal."], "structure": {"cell": {"a": 4.017, "b": 15.483, "c": 2.819}, "sites": [["Pt", "2a", 0, 0, 0], ["Au", "4i", 0, 0.1895, 0], ["Au", "4j", 0, 0.4051, 0.5]], "relaxed_in": "r²SCAN", "starting_structure": "a calculated one from the Alexandria database"}, "values": {"sites": {"Au1": {"isomer_shift_mm_per_s": null, "quadrupole_splitting_mm_per_s": 0.3, "Vzz_1e21_V_per_m2": 2.79, "asymmetry": 0.03, "Vzz_axis": "along c (towards a neighbouring Au)"}, "Au2": {"isomer_shift_mm_per_s": null, "quadrupole_splitting_mm_per_s": 0.75, "Vzz_1e21_V_per_m2": 7.02, "asymmetry": 0.15, "Vzz_axis": "along b (towards a neighbouring Au)"}}}, "ground_state": {"method": "r²SCAN", "program": "dft", "energy_above_hull_meV_per_atom": 66, "magnetic_order": "none"}, "notes_on_the_results": {"notes": ["The parameters are for atoms at rest. Velocities are for the γ ray of 77.3 keV. The splitting has the sign of eQVzz, for the ground level's tabulated quadrupole moment Q of +547 mb (Stone, IAEA, INDC(NDS)-0833, 2021). A site's number counts its element's sites in the structure's order.", "At Au1 the isomer shift comes out as −0.08 mm/s.", "At Au2 the isomer shift comes out as −0.64 mm/s.", "By Löwdin's projections in the DFT code, Au1's d orbitals hold 9.76 electrons, and dxy + dx²−y² − (dxz + dyz)/2 − dz² is −0.01, with z along the axis of Vzz; Au2's d orbitals hold 9.73 electrons, and dxy + dx²−y² − (dxz + dyz)/2 − dz² is −0.03, with z along the axis of Vzz. These counts move charge from anions to cations, so they compare only between sites with like neighbours, and to about 0.03 electron. A positive imbalance makes Vzz more positive, but uneven p orbitals, which aren't counted, often outweigh it.", "The isomer shift is against a source in Pt, from the density at the nucleus by a straight line that is fitted to the measured shifts of 12 sites. It misses those by nearly a fifth of their range, so the shift isn't given as a value."]}, "run_times": {"this_property": ["r²SCAN single point with electric field gradients (5 atoms, 4,410 k-points): 71 s on 4 vCPUs (Intel Xeon).", "r²SCAN single point with electric field gradients on a coarser k-mesh as a check (5 atoms, 2,160 k-points): 23 s on 4 vCPUs (Intel Xeon).", "r²SCAN single point (5 atoms, 960 k-points): 46 s on 4 vCPUs (Intel Xeon).", "Together these used 9.3 vCPU-minutes."]}}